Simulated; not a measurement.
{"formula": "Sc3Co3Zn8", "space_group": "Immm", "property": "magnetocrystalline anisotropy and orbital moments", "method": {"name": "r²SCAN with spin–orbit coupling, in the projected form, by second variation, summed by tetrahedra", "program": "dft", "known_error": "On 20 ferromagnetic metals in our tests, given their measured structures and orders, it had the measured easy direction for 16 and the anisotropy constant within a factor of two for 10, but another order can reverse its sign. r²SCAN has no unique form for spins that can tilt. On 60 random magnets with small cells, in the DFT code but with smearing, older PAW data and coarser k-meshes, the spin–orbit part in its multicollinear form, which we trust less, differed from the projected form's by a median of 21%, and had the other sign for 6. In the projected form, second variation came within 10% of self-consistent runs for 56 of the 58 of those that had both."}, "notes": ["The anisotropy field is 2K/M, the magnetic hardness is √(K/μ₀M²), and the bound on the energy product is for a coercivity as large as that field.", "The anisotropy is for 0 K, and includes the dipolar energy. We haven't tested the orbital moments against measurements.", "An element's sites are numbered as they come in the structure.", "The remaining notes are on the crystal's structure and ground state.", "r²SCAN puts the magnetic metals Cr, Fe and Co too low in energy beside many of their compounds, so one that has been made can seem unstable, most of all where that element is among its competing phases.", "r²SCAN can give a metal moments that are too large, or that the real one lacks, and can choose the wrong order."], "values": {"anisotropy_constant_MJ_per_m3": 0.28, "anisotropy_energy_meV_per_magnetic_atom": 0.13, "easy_axis": "c", "direction_is_clear_of_the_k_point_error": true, "anisotropy_field_T": 3.0, "magnetic_hardness_parameter": 2.48, "bound_on_the_energy_product_kJ_per_m3": 12, "spin_magnetisation_T": 0.24, "orbital_moments_μB": {"spins along c": {"Sc1": 0.006, "Sc2": 0.0, "Co1": 0.083, "Co2": 0.078}, "spins along b": {"Sc1": 0.003, "Sc2": -0.011, "Co1": 0.076, "Co2": 0.069}}}, "structure": {"cell": {"a": 4.166, "b": 8.805, "c": 11.585}, "sites": [["Sc", "2a", 0, 0, 0], ["Sc", "4i", 0, 0, 0.3], ["Co", "2d", 0.5, 0, 0.5], ["Co", "4h", 0, 0.1543, 0.5], ["Zn", "8l", 0, 0.2833, 0.1282], ["Zn", "8l", 0, 0.3607, 0.351]], "relaxed_in": "r²SCAN", "starting_structure": "a calculated one from the Alexandria database"}, "ground_state": {"method": "r²SCAN", "program": "dft", "energy_above_hull_meV_per_atom": 44, "magnetic_order": "ferromagnetic"}, "notes_on_the_results": {"notes": ["Spin–orbit coupling is added to the collinear state by second variation. In r²SCAN the spin moments within atomic spheres are Sc1 0.09, Sc2 −0.11, Co1 1.83, Co2 1.61 μB.", "The easiest direction is c. Spins along b cost 0.125 meV per magnetic atom more, and along a, the hardest, 0.126. The barrier between the first two is K = 0.283 MJ/m³, to within about 0.012 from the k-points and how they are summed.", "In meV per magnetic atom, the energy along b less that along c is made of +0.134 from spin–orbit coupling in second variation with smearing, +0.010 from removing the smearing and −0.019 from the dipolar fields between the atoms (without a sample's shape). Half the change in each element's spin–orbit energy is Sc −0.005, Co +0.121, Zn +0.016. That splits what two elements cause together equally between them, and would add up to the first part if second order were exact.", "Orbital moments are means over a site's atoms, projected on orthogonalised (Löwdin) atomic orbitals, in second variation, and positive where parallel to the atom's spin.", "The dipolar part is summed over the spin density of the run without spin–orbit coupling. It leaves out each atom's field on itself, taking an atom to be all the points that lie nearest to it.", "In its projected form, r²SCAN sees the spin density only along the direction that is being tested, so a tilt of the spins away from that direction has no exchange field.", "The finest k-mesh has 2,304 points. The directions' energies are summed on it by tetrahedra, which have no smearing but converge more slowly with the k-mesh. The density, the spin and orbital moments and the elements' shares have a Gaussian smearing of 0.1 eV. The PAW data and the cutoff, of 561 eV, are the defaults of the DFT code."]}, "run_times": {"this_property": ["r²SCAN single point (14 atoms, 288 k-points, spin-polarised): 44 s on 8 vCPUs (Intel Xeon).", "NumPy and SciPy, dipolar sum over the spin density: 8 s on 8 vCPUs (Intel Xeon).", "r²SCAN single point with force-theorem magnetic anisotropy, continued from the converged state (14 atoms, 288 k-points, 2,304-point k-mesh for the non-self-consistent bands, spin-polarised): 5.8 min on 8 vCPUs (Intel Xeon).", "Together these used 54 vCPU-minutes."]}}